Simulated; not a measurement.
{"formula": "AgAlGeSe4", "space_group": "I-4", "property": "lattice thermal conductivity", "of": {"temperature_K": 600}, "method": {"name": "the phonons' Boltzmann equation with three-phonon, four-phonon and isotope scattering, and wave-like tunnelling between branches, on forces from r²SCAN+rVV10", "program": "The DFT code, phono3py 4.13 and FourPhonon 1.3, with our own scripts for the force constants", "known_error": "In our test of r²SCAN near 300 K on 7 crystals with such strongly damped phonons, it was typically a factor of 1.4 from the measured value, and mostly too low."}, "notes": ["The crystal is taken as perfectly ordered, and any mixing of its elements on one kind of site, as in a solid solution, would usually lower the conductivity, and greatly if their masses differ widely.", "The conductivity is a mean over directions, for the perfect lattice as it is at 0 K, whether or not that survives to this temperature.", "The force constants were fitted to the forces in 206 randomly displaced supercells, with Born charges found by perturbation theory with r²SCAN.", "The strongest bonds set the cubic forces' share, which says little of a loosely held atom.", "The carriers' medians are weighted by the heat that each mode carries, and that of the free path needn't be the product of the other two. These medians follow whichever modes still carry the heat, so more scattering can raise them.", "Branches are counted from the lowest at each wavevector.", "The phonons' mesh has 1,694 wavevectors, and a listed mode's share of the heat is that of all its equivalent wavevectors together. The modes nearest Γ also stand for the longer waves that the mesh misses, so their shares, and those of the lowest frequencies, depend on the mesh. The four-phonon rates are sampled at random, so the lifetime and share of a mode that is scattered mostly that way can be far off.", "Tunnelling between branches is in the conductivity, and is left out of the shares of the heat and of the medians.", "Wavevectors q are in the reciprocal axes of the conventional cell.", "The remaining notes are on the crystal's structure and ground state.", "r²SCAN+rVV10 puts Cu's and Ag's filled d levels too high, so such a compound's gap is typically 0.6 to 1.1 eV too narrow, and can close."], "caution": "Some of these results are doubtful; see the notes after them.", "structure": {"cell": {"a": 5.79, "c": 10.365}, "sites": [["Ag", "2a", 0, 0, 0], ["Al", "2c", 0, 0.5, 0.25], ["Ge", "2b", 0, 0, 0.5], ["Se", "8g", 0.223, 0.2377, 0.6389]], "relaxed_in": "r²SCAN+rVV10", "starting_structure": "a calculated one, made by putting other elements into a structure from the Materials Project or the Crystallography Open Database and relaxing it with the learned potential PET-OMat"}, "values": {"conductivity_W_per_m_K": 1.1, "conductivity_by_axis_W_per_m_K": {"a": 1.1, "b": 1.1, "c": 1.1}, "isotopically_pure_conductivity_W_per_m_K": 1.1, "conductivity_in_100_nm_grains_W_per_m_K": 0.78, "conductivity_by_axis_within_one_100_nm_grain_W_per_m_K": {"a": 0.77, "b": 0.77, "c": 0.8}, "frequency_below_which_heat_is_carried_in_100_nm_grains_cm-1": {"50%": 33, "90%": 82}, "percent_of_heat_by_the_lowest_three_branches_in_100_nm_grains": 77, "lattice_thermal_diffusivity_mm2_per_s": 0.65, "isochoric_heat_capacity_MJ_per_m3_K": 1.64, "heat_carriers": {"median_free_path_nm": 31, "median_speed_km_per_s": 1.8, "median_lifetime_ps": 15, "percent_of_heat_capacity_that_carries_half_the_heat": 0.48}, "frequency_below_which_heat_is_carried_cm-1": {"50%": 26, "90%": 73}, "percent_of_heat_by_frequency_cm-1": {"0 to 20": 34, "20 to 30": 24, "30 to 40": 18, "40 to 50": 6, "50 to 60": 4, "60 to 70": 3, "70 to 80": 3, "80 to 90": 1, "90 to 100": 2, "over 100": 5}, "percent_of_heat_by_branch": {"1": 36, "2": 25, "3": 23, "4": 4, "5": 3, "6": 4, "7 to 21": 6}, "modes_that_carry_the_most_heat": [{"branch": 3, "at": "q = (1/11, 0, 0)", "equivalent_wavevectors": 4, "frequency_cm-1": 18, "speed_km_per_s": 3.3, "lifetime_ps": 40, "percent_of_heat": 5.0}, {"branch": 1, "at": "q = (1/11, 0, 0)", "equivalent_wavevectors": 4, "frequency_cm-1": 11, "speed_km_per_s": 2.0, "lifetime_ps": 96, "percent_of_heat": 4.7}, {"branch": 1, "at": "q = (1/11, 0, 1/7)", "equivalent_wavevectors": 8, "frequency_cm-1": 10, "speed_km_per_s": 1.5, "lifetime_ps": 83, "percent_of_heat": 3.5}, {"branch": 3, "at": "q = (1/11, 0, 1/7)", "equivalent_wavevectors": 8, "frequency_cm-1": 26, "speed_km_per_s": 3.5, "lifetime_ps": 15, "percent_of_heat": 3.4}, {"branch": 3, "at": "q = (0, 0, 1/7)", "equivalent_wavevectors": 2, "frequency_cm-1": 15, "speed_km_per_s": 3.3, "lifetime_ps": 63, "percent_of_heat": 3.3}, {"branch": 2, "at": "q = (1/11, 0, 0)", "equivalent_wavevectors": 4, "frequency_cm-1": 12, "speed_km_per_s": 2.3, "lifetime_ps": 46, "percent_of_heat": 2.9}, {"branch": 1, "at": "q = (1/11, 1/11, 1/7)", "equivalent_wavevectors": 8, "frequency_cm-1": 15, "speed_km_per_s": 2.0, "lifetime_ps": 36, "percent_of_heat": 2.6}, {"branch": 2, "at": "q = (1/11, 0, 1/7)", "equivalent_wavevectors": 8, "frequency_cm-1": 16, "speed_km_per_s": 2.2, "lifetime_ps": 26, "percent_of_heat": 2.3}], "heat_capacity_weighted_anharmonic_linewidth_percent_of_frequency": 4.6, "that_linewidth_without_four_phonon_scattering_percent": 3.0, "cubic_forces_at_classical_thermal_displacements_percent_of_harmonic": 27, "four_phonon_percent_of_heat_carrying_phonons_scattering": 23, "tunnelling_percent_of_conductivity": 11}, "ground_state": {"method": "r²SCAN+rVV10", "program": "dft", "energy_above_hull_meV_per_atom": 0, "magnetic_order": "none"}, "notes_on_the_results": {"notes": ["The conductivity would be 30% higher without four-phonon scattering, and unchanged in the relaxation-time approximation.", "Our own correction for the longest sound waves, which phono3py's mesh samples poorly, gives 13% of the conductivity.", "The grains' walls are taken to scatter every phonon. The conductivity in grains includes 0.12 W/(m K) of tunnelling, which was calculated again with the walls' scattering added to the modes' widths. The values by axis within one grain include tunnelling.", "Tunnelling isn't calculated again for the mean values without four-phonon scattering and with one isotope of each element, but is held at 0.12 W/(m K).", "By the fitted force constants, the lowest optical mode at Γ is 51 cm⁻¹, moving the atoms mostly perpendicular to c, with 50% of its kinetic energy on Se and 44% on Ag; and the lowest mode of the waves that double the cell, at q = (1/2, 0, 1/2), is 37 cm⁻¹, with 51% of its kinetic energy on Se, 34% on Ag and 10% on Ge. Under 40 cm⁻¹ the fit can be off by tens of cm⁻¹, and can hide a weak instability. A mode can be low because its atoms are heavy, so these shares needn't show which atom is held most loosely.", "At 600 K its phonons are strongly damped. Heat then also shifts their frequencies, which is left out, and can change the value by a third or more.", "A separate calculation of its harmonic spectrum, by frozen waves, found no imaginary mode at its own wavevectors."]}, "run_times": {"this_property": ["Drawing of randomly displaced supercells: 1 s on 4 vCPUs (Intel Xeon).", "r²SCAN+rVV10 single point, 162 runs: from 9 s (21 atoms, 9 k-points) to 2.0 min (35 atoms, 9 k-points) on 4 vCPUs, summing to 71 min.", "r²SCAN+rVV10 single point, 48 runs: from 6 s (35 atoms, 6 k-points) to 22 s (35 atoms, 9 k-points) on 16 vCPUs, summing to 9.0 min.", "r²SCAN DFPT permittivity and Born charges with their ground state (7 atoms, 5×5×5 k-mesh, further k-points of its own for the field's response): 2.6 min on 4 vCPUs (Intel Xeon Platinum 8488C).", "phono3py and FourPhonon, phonon Boltzmann transport with three-phonon scattering and randomly sampled four-phonon processes, after a fit of force constants to given forces (7 atoms, 1,694 three-phonon q-points): 5.0 min on 16 vCPUs (AMD EPYC).", "Together these used 8.6 vCPU-hours."]}}